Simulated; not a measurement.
{"material": "PdGe on AlAs(110)", "family": "semiconductors under one contact", "design": {"semiconductor": "AlAs", "face": "(110)", "contact": "PdGe"}, "name": "PdGe on AlAs(110)", "semiconductor": "AlAs", "semiconductor_face": "(110)", "contact": "PdGe", "contact_structure": "MnP type", "contact_space_group": "Pnma", "spin": "none, so any magnetic order is left out", "terminating_element": null, "segregated_element": null, "method": "Periodic cells of alternating semiconductor and contact, each with two interfaces and its own orientation of the contact, which takes the strain. The learned potential PET-MAD chose each cell's endings and arrangement. Our DFT code then relaxed all but the semiconductor's middle in r²SCAN (PAW, 480 eV). A barrier joins r²SCAN's Fermi level to the bulk's HSE06 band edges through the electrostatic potential in that middle, with spin–orbit coupling in the valence edge. It and the interface energy are means of the cell's two interfaces. The interface energy is against the bulk semiconductor and the strained contact, whose strain energy is the learned potential's, at the chemical potentials given, which are in the middle of any range that is left free, and against the pure element for any added atoms. That with no reservoir has each cell at the potentials that favour it least, of those that the two crystals allow. A relaxation has settled once its forces are under 0.12 eV/Å and the next step promises under 0.03 eV, or once they are under 0.35 eV/Å and two steps have gained under 0.03 eV.", "check_against_measurements": {"summary": "The calculated electron barriers were compared with 84 published values, for cleanly laid metals and a few silicides on 16 semiconductors, and their difference between two semiconductors under one contact was 0.42 eV off (root mean square), or 0.38 eV without two partly finished cases. Diamond, SiC, GaN and ZnO were then set aside, as their barriers had been 0.6 to 1.2 eV off in separate checks of changing the contact, and on the other eleven it was 0.30 eV off, against 0.58 eV for predicting none, with barriers that were 0.16 eV too low on average, and nearly 0.4 eV on ZnS, ZnTe and CdTe. The difference between two contacts on one III–V crystal was worse than predicting none, and so was that between two nitrides or other such compounds on Si or Ge. On Ge, counting a later comparison, six of the seven contacts that were calculated under 0.35 eV measure 0.49 to 0.60. The ordered alloys, InAs, GaSb, AlSb, AlP, BP, BAs, BeTe, CdSe, the polar faces of CdS, compound contacts on any of these but Si and Ge, hole barriers, interface energies and the effect of changing the face are unchecked.", "properties": {"electron barrier": {"bar": "missed, with an error in a change of 0.42 eV, against a bar of 0.40 and 1.50 for predicting no change, once two partly finished cases are counted", "least_change_taken_as_resolved": "0.45 eV"}}, "failed": {"a barrier's change between two contacts on one III–V crystal": "an error in a change of 0.22 eV, against a bar of 0.40 and 0.17 for predicting no change", "a barrier's change between two nitrides or other such compounds on Si or Ge": "an error in a change of 0.36 eV, against a bar of 0.40 and 0.26 for predicting no change"}}, "notes": ["arsenic's chemical potential is against its layers as r²SCAN relaxed them, which lie much further apart than in grey arsenic", "every interface is clean and at 0 K; the search lets the outer 3 to 4 Å of each crystal mix, which for a reactive metal can take up most or all of the contact, as that may be only 11 Å thick", "the search is short and can miss the lowest arrangement, and the barriers have no image lowering or band bending", "the k-mesh is shifted to leave out the zone's centre, so states at a band's very edge aren't sampled; a negative barrier means that the Fermi level lies in the band, and its size is rough", "VASP supplied the band edges' small steps from the k-mesh to the true extrema, and the spin–orbit shift"], "caution": "Some of these results are doubtful; see the notes after them.", "electron_barrier_eV": 0.96, "hole_barrier_eV": 1.04, "hse06_band_gap_eV": 1.99, "interface_energy_J_per_m2": 0.91, "interface_energy_with_no_reservoir_J_per_m2": 1.29, "values_are": "means over the cells", "cells_without_a_result": 0, "barrier_standard_error_eV": 0.07, "barrier_standard_error_is": "from the 0.14 eV by which such a contact's cells usually scatter", "chemical_potentials_against_the_elements_eV": {"Al": -0.63, "As": -0.63, "Pd": -0.42, "Ge": -0.42}, "cells": [{"contact_face": "(100)", "contact_strains_percent": [5.0, -2.9], "area_angstrom2": 113.9, "formula": "Al70As70Ge40Pd53", "electron_barrier_eV": 0.97, "hole_barrier_eV": 1.03, "interface_energy_J_per_m2": 0.89, "k_mesh": [4, 2, 1], "largest_force_eV_per_angstrom": 0.072, "relaxation_settled": true, "thickest_mixed_layer_angstrom": 0.1, "contact_atoms": 93, "contact_atoms_over_3.6_angstrom_from_the_semiconductors": 59, "structure_from_the_learned_potential": {"lattice_angstrom": [[-8.028, 5.676, 0.0], [-4.014, -11.353, 0.0], [-3.859, 1.979, 41.27]], "species": ["Pd", "Pd", "Pd", "Pd", "Pd", "Pd", "Pd", "Pd", "Pd", "Pd", "Ge", "Ge", "Ge", "Ge", "Ge", "Ge", "Ge", "Ge", "Ge", "Ge", "Pd", "Pd", "Pd", "Pd", "Pd", "Pd", "Pd", "Pd", "Pd", "Pd", "Al", "Al", "Pd", "Al", "As", "As", "Al", "As", "As", "Al", "As", "As", "As", "Al", "As", "As", "As", "Al", "Al", "Al", "Al", "Al", "Al", "Al", "Al", "Al", "As", "As", "As", "As", "As", "Al", "As", "Al", "As", "Al", "As", "Al", "As", "Al", "As", "Al", "As", "Al", "As", "Al", "As", "Al", "As", "Al", "As", "Al", "As", "Al", "As", "Al", "As", "Al", "As", "Al", "As", "Al", "As", "Al", "As", "Al", "As", "Al", "As", "Al", "As", "Al", "As", "Al", "As", "Al", "As", "Al", "As", "Al", "As", "Al", "As", "Al", "As", "Al", "As", "Al", "As", "Al", "As", "Al", "As", "Al", "As", "Al", "As", "Al", "As", "Al", "As", "As", "As", "As", "As", "As", "Al", "Al", "Al", "Al", "Al", "Al", "Al", "Al", "Al", "Al", "As", "As", "As", "As", "As", "As", "As", "Al", "As", "Al", "Al", "As", "Al", "Al", "As", "Al", "As", "As", "Al", "As", "Al", "Al", "As", "As", "Al", "Pd", "Pd", "Pd", "Pd", "Pd", "Pd", "Pd", "Pd", "Pd", "Pd", "Pd", "Pd", "Ge", "Ge", "Ge", "Ge", "Ge", "Ge", "Ge", "Ge", "Ge", "Ge", "Pd", "Pd", "Pd", "Pd", "Pd", "Pd", "Pd", "Pd", "Pd", "Pd", "Ge", "Ge", "Ge", "Ge", "Ge", "Ge", "Ge", "Ge", "Ge", "Ge", "Pd", "Pd", "Pd", "Pd", "Pd", "Pd", "Pd", "Pd", "Pd", "Pd", "Ge", "Ge", "Ge", "Ge", "Ge", "Ge", "Ge", "Ge", "Ge", "Ge"], "cartesian_positions_angstrom": [[-3.665, -2.396, -16.828], [-2.892, -5.925, -16.756], [-10.242, -3.49, -16.761], [-7.331, -4.737, -16.778], [-4.448, 0.982, -16.715], [-8.031, -1.518, -16.75], [-9.32, -7.058, -16.727], [-8.819, 1.988, -16.685], [-1.689, -0.168, -16.654], [-6.413, -8.248, -16.548], [-11.289, -5.646, -15.784], [-5.573, -1.082, -15.788], [-4.834, -4.411, -15.758], [-6.204, 2.294, -15.473], [-3.965, -7.814, -15.326], [-9.146, 0.09, -14.992], [-2.03, -2.228, -14.889], [-7.806, -6.477, -14.846], [-8.578, -3.321, -14.758], [-2.773, 1.348, -14.612], [-4.461, -2.61, -14.104], [-7.284, -1.338, -14.043], [-3.557, -5.669, -14.008], [-10.834, -3.978, -13.97], [-6.562, -4.514, -13.994], [-5.057, 0.606, -13.892], [-0.885, -0.217, -13.881], [-6.094, 4.446, -13.905], [-7.993, 2.056, -13.861], [-5.899, -7.574, -13.719], [-9.697, 0.59, -12.467], [-4.957, -9.466, -12.416], [-2.114, -2.599, -12.403], [-5.788, 2.353, -12.293], [-7.998, -7.249, -12.237], [-4.174, -1.045, -12.145], [-6.051, -2.707, -12.105], [-7.871, 4.106, -12.074], [-4.079, -6.958, -11.954], [-10.194, -2.883, -11.894], [-8.27, -1.391, -11.738], [-1.907, 1.367, -10.142], [-6.112, -4.183, -10.11], [-8.022, -5.743, -10.191], [-2.086, -4.087, -10.12], [-6.017, 1.453, -10.001], [-10.055, -4.385, -9.984], [-3.995, 0.05, -10.001], [-4.095, -5.55, -9.948], [-8.017, 5.528, -9.964], [-8.074, 0.138, -9.85], [-5.978, -8.54, -8.087], [-10.048, -2.868, -8.031], [-6.058, -2.834, -8.039], [-5.957, 2.858, -8.007], [-2.033, -2.813, -8.0], [-7.971, -7.085, -8.094], [-4.003, -7.086, -8.036], [-4.033, -1.416, -8.037], [-8.064, -1.424, -7.984], [-8.015, 4.181, -7.965], [-4.014, 0.0, -6.021], [-6.021, -4.257, -6.021], [-8.028, -5.676, -6.021], [-6.021, 1.419, -6.021], [0.0, 0.0, -6.021], [-2.007, -4.257, -6.021], [-4.014, -5.676, -6.021], [-6.021, -9.934, -6.021], [-8.028, 0.0, -6.021], [-10.034, -4.257, -6.021], [-6.021, -8.514, -4.014], [-4.014, -1.419, -4.014], [-6.021, -2.838, -4.014], [-8.028, -7.095, -4.014], [-10.034, -2.838, -4.014], [-8.028, 4.257, -4.014], [-2.007, -2.838, -4.014], [-4.014, -7.095, -4.014], [-6.021, 2.838, -4.014], [-8.028, -1.419, -4.014], [-4.014, -5.676, -2.007], [-2.007, 1.419, -2.007], [-4.014, 0.0, -2.007], [-6.021, -4.257, -2.007], [-8.028, 0.0, -2.007], [-10.034, -4.257, -2.007], [0.0, 0.0, -2.007], [-2.007, -4.257, -2.007], [-8.028, -5.676, -2.007], [-6.021, 1.419, -2.007], [-2.007, -2.838, 0.0], [-4.014, -7.095, 0.0], [-6.021, -8.514, 0.0], [-4.014, -1.419, 0.0], [-6.021, 2.838, 0.0], [-8.028, -1.419, 0.0], [-10.034, -2.838, 0.0], [-8.028, 4.257, 0.0], [-6.021, -2.838, 0.0], [-8.028, -7.095, 0.0], [0.0, 0.0, 2.007], [-2.007, -4.257, 2.007], [-4.014, -5.676, 2.007], [-2.007, 1.419, 2.007], [-8.028, -5.676, 2.007], [-6.021, 1.419, 2.007], [-8.028, 0.0, 2.007], [-10.034, -4.257, 2.007], [-4.014, 0.0, 2.007], [-6.021, -4.257, 2.007], [-10.034, -2.838, 4.014], [-8.028, 4.257, 4.014], [-2.007, -2.838, 4.014], [-4.014, -7.095, 4.014], [-6.021, -2.838, 4.014], [-8.028, -7.095, 4.014], [-6.021, 2.838, 4.014], [-8.028, -1.419, 4.014], [-6.021, -8.514, 4.014], [-4.014, -1.419, 4.014], [-8.028, 0.0, 6.021], [-10.034, -4.257, 6.021], [0.0, 0.0, 6.021], [-2.007, -4.257, 6.021], [-4.014, 0.0, 6.021], [-6.021, -4.257, 6.021], [-8.028, -5.676, 6.021], [-6.021, 1.419, 6.021], [-4.014, -5.676, 6.021], [-2.007, 1.419, 6.021], [-8.031, -1.429, 8.015], [-8.026, -7.105, 8.017], [-4.008, -1.406, 8.041], [-4.017, -7.1, 8.038], [-8.038, 4.255, 8.052], [-6.008, -2.824, 8.007], [-6.029, 2.841, 8.02], [-10.046, -2.838, 8.023], [-2.014, -2.845, 8.041], [-6.019, -8.526, 8.041], [-8.03, -5.631, 9.97], [-8.028, -0.0, 10.002], [-4.01, -5.672, 10.032], [-4.024, 0.017, 10.046], [-8.036, 5.642, 10.084], [-6.001, -4.254, 10.006], [-10.066, -4.278, 10.023], [-6.036, 1.432, 10.031], [-2.003, -4.265, 10.072], [-2.004, 1.402, 10.076], [-8.035, -1.5, 11.944], [-8.065, -7.017, 11.965], [-5.99, -2.825, 11.989], [-3.975, -1.418, 12.041], [-6.062, -8.437, 11.998], [-10.031, -2.897, 12.034], [-3.989, -7.102, 12.095], [-5.996, 2.858, 12.047], [-2.043, -2.886, 12.117], [-8.064, 4.238, 12.158], [-8.063, -0.095, 13.901], [-5.984, 1.181, 13.843], [-5.965, -4.176, 13.989], [-7.808, -5.786, 14.074], [-2.006, -4.327, 14.157], [-3.961, -0.227, 14.202], [-7.926, 5.656, 14.212], [-10.014, -4.127, 14.191], [-2.842, 2.052, 14.23], [-4.39, -6.055, 14.337], [-4.485, -8.717, 14.421], [-6.964, 3.366, 14.759], [-1.791, 0.372, 15.854], [-6.622, -7.334, 15.903], [-9.405, -6.044, 15.994], [-4.835, 1.988, 16.026], [-7.371, -3.942, 16.082], [-1.228, -2.927, 16.112], [-3.925, -1.703, 16.142], [-10.318, -2.609, 16.144], [-3.195, -4.999, 16.229], [-8.286, -0.562, 16.254], [-6.307, -1.847, 16.817], [-7.896, 4.716, 16.826], [-7.167, 1.547, 16.863], [-4.699, -8.832, 16.913], [-5.577, -5.399, 17.041], [-3.664, 0.292, 17.572], [-8.4, -7.566, 17.69], [-9.192, -4.173, 17.721], [-10.103, -0.853, 17.904], [-2.828, -3.104, 17.938], [-1.236, 0.714, 18.738], [-5.94, -7.373, 18.78], [-10.341, -6.154, 18.778], [-8.359, 2.97, 18.818], [-5.471, 1.664, 18.817], [-6.794, -3.765, 18.838], [-4.757, -1.618, 18.892], [-3.09, -8.613, 18.902], [-7.588, -0.463, 18.94], [-3.936, -5.131, 18.937], [-2.259, -1.302, 19.877], [-3.059, 2.048, 19.899], [-9.42, 0.964, 19.951], [-7.829, -5.859, 19.841], [-8.668, -2.467, 19.938], [-5.096, -3.563, 20.622], [-5.826, -0.157, 20.664], [-4.257, -7.035, 20.64], [-6.625, 3.254, 20.555], [-11.553, -4.78, 20.609], [-1.066, -2.769, 21.689], [-1.892, 0.517, 21.7], [-8.256, -0.594, 21.709], [-6.738, -7.354, 21.656], [-7.522, -3.989, 21.707], [-3.949, -1.624, 21.724], [-4.764, 1.88, 21.719], [-3.182, -4.912, 21.702], [-9.592, -6.083, 21.664], [-10.393, -2.807, 21.704], [-7.94, 4.85, 22.811], [-4.894, -8.781, 22.776], [-7.187, 1.494, 22.735], [-5.602, -5.377, 22.732], [-6.371, -2.01, 22.798], [-2.762, -3.095, 23.526], [-3.66, 0.32, 23.488], [-10.037, -0.846, 23.394], [-8.459, -7.566, 23.508], [-9.257, -4.258, 23.545]]}, "structure_relaxed_in_r2scan": {"lattice_angstrom": [[-8.028, 5.676, 0.0], [-4.014, -11.353, 0.0], [-3.853, 2.02, 41.275]], "species": ["Pd", "Pd", "Pd", "Pd", "Pd", "Pd", "Pd", "Pd", "Pd", "Pd", "Ge", "Ge", "Ge", "Ge", "Ge", "Ge", "Ge", "Ge", "Ge", "Ge", "Pd", "Pd", "Pd", "Pd", "Pd", "Pd", "Pd", "Pd", "Pd", "Pd", "Al", "Al", "Pd", "Al", "As", "As", "Al", "As", "As", "Al", "As", "As", "As", "Al", "As", "As", "As", "Al", "Al", "Al", "Al", "Al", "Al", "Al", "Al", "Al", "As", "As", "As", "As", "As", "Al", "As", "Al", "As", "Al", "As", "Al", "As", "Al", "As", "Al", "As", "Al", "As", "Al", "As", "Al", "As", "Al", "As", "Al", "As", "Al", "As", "Al", "As", "Al", "As", "Al", "As", "Al", "As", "Al", "As", "Al", "As", "Al", "As", "Al", "As", "Al", "As", "Al", "As", "Al", "As", "Al", "As", "Al", "As", "Al", "As", "Al", "As", "Al", "As", "Al", "As", "Al", "As", "Al", "As", "Al", "As", "Al", "As", "Al", "As", "Al", "As", "As", "As", "As", "As", "As", "Al", "Al", "Al", "Al", "Al", "Al", "Al", "Al", "Al", "Al", "As", "As", "As", "As", "As", "As", "As", "Al", "As", "Al", "Al", "As", "Al", "Al", "As", "Al", "As", "As", "Al", "As", "Al", "Al", "As", "As", "Al", "Pd", "Pd", "Pd", "Pd", "Pd", "Pd", "Pd", "Pd", "Pd", "Pd", "Pd", "Pd", "Ge", "Ge", "Ge", "Ge", "Ge", "Ge", "Ge", "Ge", "Ge", "Ge", "Pd", "Pd", "Pd", "Pd", "Pd", "Pd", "Pd", "Pd", "Pd", "Pd", "Ge", "Ge", "Ge", "Ge", "Ge", "Ge", "Ge", "Ge", "Ge", "Ge", "Pd", "Pd", "Pd", "Pd", "Pd", "Pd", "Pd", "Pd", "Pd", "Pd", "Ge", "Ge", "Ge", "Ge", "Ge", "Ge", "Ge", "Ge", "Ge", "Ge"], "cartesian_positions_angstrom": [[-3.654, -2.407, -16.806], [-2.914, -5.908, -16.735], [-10.23, -3.527, -16.762], [-7.325, -4.82, -16.761], [-4.427, 0.96, -16.692], [-8.043, -1.518, -16.726], [-9.325, -7.066, -16.713], [-8.841, 1.979, -16.678], [-1.686, -0.24, -16.621], [-6.409, -8.268, -16.504], [-11.312, -5.665, -15.803], [-5.592, -1.095, -15.796], [-4.86, -4.407, -15.752], [-6.23, 2.276, -15.494], [-3.997, -7.82, -15.301], [-9.146, 0.079, -14.989], [-2.031, -2.247, -14.844], [-7.835, -6.464, -14.818], [-8.605, -3.336, -14.788], [-2.782, 1.339, -14.607], [-4.447, -2.616, -14.089], [-7.277, -1.394, -14.036], [-3.581, -5.657, -13.993], [-10.842, -4.011, -13.995], [-6.586, -4.482, -13.979], [-5.088, 0.586, -13.891], [-0.88, -0.226, -13.849], [-6.102, 4.461, -13.914], [-7.999, 2.08, -13.844], [-5.92, -7.489, -13.678], [-9.695, 0.612, -12.49], [-4.969, -9.428, -12.475], [-2.108, -2.569, -12.348], [-5.796, 2.354, -12.284], [-8.036, -7.205, -12.235], [-4.197, -1.05, -12.145], [-6.061, -2.706, -12.088], [-7.83, 4.08, -12.06], [-4.088, -6.94, -11.951], [-10.202, -2.873, -11.954], [-8.28, -1.376, -11.738], [-1.888, 1.38, -10.16], [-6.112, -4.179, -10.091], [-8.036, -5.721, -10.185], [-2.084, -4.113, -10.096], [-5.991, 1.437, -9.995], [-10.058, -4.354, -9.997], [-3.959, 0.04, -10.006], [-4.099, -5.554, -9.946], [-8.004, 5.536, -9.975], [-8.058, 0.13, -9.852], [-5.978, -8.547, -8.099], [-10.052, -2.862, -8.038], [-6.052, -2.825, -8.038], [-5.957, 2.856, -8.015], [-2.026, -2.812, -8.004], [-7.971, -7.084, -8.09], [-4.011, -7.085, -8.025], [-4.026, -1.413, -8.031], [-8.062, -1.424, -7.974], [-8.008, 4.19, -7.967], [-4.014, 0.0, -6.021], [-6.021, -4.257, -6.021], [-8.028, -5.676, -6.021], [-6.021, 1.419, -6.021], [0.0, 0.0, -6.021], [-2.007, -4.257, -6.021], [-4.014, -5.676, -6.021], [-6.021, -9.934, -6.021], [-8.028, 0.0, -6.021], [-10.034, -4.257, -6.021], [-6.021, -8.514, -4.014], [-4.014, -1.419, -4.014], [-6.021, -2.838, -4.014], [-8.028, -7.095, -4.014], [-10.034, -2.838, -4.014], [-8.028, 4.257, -4.014], [-2.007, -2.838, -4.014], [-4.014, -7.095, -4.014], [-6.021, 2.838, -4.014], [-8.028, -1.419, -4.014], [-4.014, -5.676, -2.007], [-2.007, 1.419, -2.007], [-4.014, 0.0, -2.007], [-6.021, -4.257, -2.007], [-8.028, 0.0, -2.007], [-10.034, -4.257, -2.007], [0.0, 0.0, -2.007], [-2.007, -4.257, -2.007], [-8.028, -5.676, -2.007], [-6.021, 1.419, -2.007], [-2.007, -2.838, 0.0], [-4.014, -7.095, 0.0], [-6.021, -8.514, 0.0], [-4.014, -1.419, 0.0], [-6.021, 2.838, 0.0], [-8.028, -1.419, 0.0], [-10.034, -2.838, 0.0], [-8.028, 4.257, 0.0], [-6.021, -2.838, 0.0], [-8.028, -7.095, 0.0], [0.0, 0.0, 2.007], [-2.007, -4.257, 2.007], [-4.014, -5.676, 2.007], [-2.007, 1.419, 2.007], [-8.028, -5.676, 2.007], [-6.021, 1.419, 2.007], [-8.028, 0.0, 2.007], [-10.034, -4.257, 2.007], [-4.014, 0.0, 2.007], [-6.021, -4.257, 2.007], [-10.034, -2.838, 4.014], [-8.028, 4.257, 4.014], [-2.007, -2.838, 4.014], [-4.014, -7.095, 4.014], [-6.021, -2.838, 4.014], [-8.028, -7.095, 4.014], [-6.021, 2.838, 4.014], [-8.028, -1.419, 4.014], [-6.021, -8.514, 4.014], [-4.014, -1.419, 4.014], [-8.028, 0.0, 6.021], [-10.034, -4.257, 6.021], [0.0, 0.0, 6.021], [-2.007, -4.257, 6.021], [-4.014, 0.0, 6.021], [-6.021, -4.257, 6.021], [-8.028, -5.676, 6.021], [-6.021, 1.419, 6.021], [-4.014, -5.676, 6.021], [-2.007, 1.419, 6.021], [-8.03, -1.43, 8.014], [-8.027, -7.103, 8.014], [-4.008, -1.406, 8.041], [-4.018, -7.095, 8.03], [-8.036, 4.259, 8.045], [-6.006, -2.827, 8.013], [-6.028, 2.84, 8.02], [-10.047, -2.835, 8.022], [-2.01, -2.843, 8.042], [-6.02, -8.522, 8.037], [-8.03, -5.63, 9.975], [-8.027, -0.006, 10.01], [-3.998, -5.668, 10.03], [-4.026, 0.008, 10.063], [-8.043, 5.646, 10.084], [-5.997, -4.257, 10.0], [-10.066, -4.28, 10.01], [-6.036, 1.427, 10.02], [-1.995, -4.258, 10.063], [-2.012, 1.405, 10.057], [-8.018, -1.508, 11.952], [-8.078, -7.025, 11.957], [-5.985, -2.85, 12.007], [-3.979, -1.434, 12.059], [-6.065, -8.431, 11.977], [-10.01, -2.897, 12.02], [-3.979, -7.124, 12.048], [-6.018, 2.859, 12.031], [-2.03, -2.893, 12.124], [-8.074, 4.256, 12.156], [-8.041, -0.118, 13.93], [-5.982, 1.188, 13.816], [-5.976, -4.258, 13.974], [-7.834, -5.823, 14.083], [-2.012, -4.396, 14.108], [-3.943, -0.211, 14.208], [-7.974, 5.624, 14.26], [-10.052, -4.153, 14.171], [-2.776, 2.034, 14.191], [-4.282, -6.043, 14.277], [-4.442, -8.688, 14.511], [-6.904, 3.35, 14.82], [-1.837, 0.374, 15.876], [-6.637, -7.349, 15.871], [-9.41, -6.002, 16.005], [-4.749, 1.882, 16.021], [-7.394, -3.904, 16.071], [-1.256, -2.888, 16.059], [-3.927, -1.627, 16.202], [-10.248, -2.666, 16.144], [-3.206, -4.93, 16.216], [-8.235, -0.614, 16.274], [-6.29, -1.863, 16.903], [-7.921, 4.72, 16.844], [-7.165, 1.549, 16.804], [-4.706, -8.815, 16.952], [-5.598, -5.39, 17.016], [-3.623, 0.307, 17.714], [-8.384, -7.596, 17.668], [-9.152, -4.162, 17.793], [-10.098, -0.854, 17.867], [-2.796, -3.1, 17.94], [-1.19, 0.686, 18.727], [-5.954, -7.318, 18.772], [-10.324, -6.193, 18.763], [-8.367, 3.004, 18.786], [-5.515, 1.702, 18.765], [-6.777, -3.768, 18.835], [-4.721, -1.656, 18.944], [-3.133, -8.565, 18.898], [-7.582, -0.445, 18.961], [-3.939, -5.136, 18.907], [-2.257, -1.291, 19.91], [-3.04, 2.077, 19.917], [-9.438, 0.978, 19.942], [-7.86, -5.857, 19.839], [-8.675, -2.434, 19.958], [-5.102, -3.564, 20.666], [-5.834, -0.114, 20.659], [-4.284, -6.998, 20.657], [-6.646, 3.244, 20.569], [-11.54, -4.752, 20.615], [-1.086, -2.773, 21.687], [-1.89, 0.515, 21.713], [-8.26, -0.579, 21.734], [-6.76, -7.343, 21.678], [-7.537, -4.013, 21.698], [-3.957, -1.576, 21.757], [-4.75, 1.889, 21.719], [-3.175, -4.918, 21.718], [-9.606, -6.079, 21.653], [-10.402, -2.754, 21.718], [-7.935, 4.854, 22.833], [-4.879, -8.78, 22.762], [-7.176, 1.513, 22.736], [-5.605, -5.368, 22.76], [-6.378, -2.01, 22.784], [-2.752, -3.078, 23.529], [-3.634, 0.333, 23.497], [-10.022, -0.852, 23.434], [-8.468, -7.566, 23.539], [-9.244, -4.274, 23.531]]}}, {"contact_face": "(100)", "contact_strains_percent": [6.8, -4.5], "area_angstrom2": 91.1, "formula": "Al52As52Ge40Pd51", "electron_barrier_eV": 0.85, "hole_barrier_eV": 1.14, "interface_energy_J_per_m2": 0.84, "k_mesh": [4, 2, 1], "largest_force_eV_per_angstrom": 0.114, "relaxation_settled": true, "thickest_mixed_layer_angstrom": 0.6, "contact_atoms": 91, "contact_atoms_over_3.6_angstrom_from_the_semiconductors": 60, "structure_from_the_learned_potential": {"lattice_angstrom": [[4.014, 5.676, 0.0], [-12.041, 5.676, 0.0], [-4.544, -0.815, 41.993]], "species": ["Pd", "Pd", "Pd", "Pd", "Pd", "Pd", "Pd", "Pd", "Ge", "Ge", "Ge", "Ge", "Ge", "Ge", "Ge", "Ge", "Pd", "Pd", "Pd", "Pd", "Pd", "Pd", "Pd", "Pd", "Pd", "Al", "Al", "As", "As", "Al", "Al", "As", "As", "As", "As", "As", "As", "Al", "Al", "Al", "Al", "Al", "Al", "Al", "Al", "As", "As", "As", "As", "Al", "As", "Al", "As", "Al", "As", "Al", "As", "Al", "As", "Al", "As", "Al", "As", "Al", "As", "Al", "As", "Al", "As", "Al", "As", "Al", "As", "Al", "As", "Al", "As", "Al", "As", "Al", "As", "Al", "As", "Al", "As", "Al", "As", "Al", "As", "Al", "As", "Al", "As", "Al", "As", "Al", "As", "Al", "As", "Al", "As", "Al", "As", "Al", "As", "As", "As", "As", "As", "Al", "Al", "Al", "Al", "Al", "Al", "Al", "As", "Al", "As", "As", "As", "Pd", "As", "As", "Al", "As", "Al", "As", "Al", "Pd", "Al", "Pd", "Pd", "Pd", "Pd", "Pd", "Pd", "Pd", "Pd", "Ge", "Ge", "Ge", "Ge", "Ge", "Ge", "Ge", "Ge", "Pd", "Pd", "Pd", "Pd", "Pd", "Pd", "Pd", "Pd", "Ge", "Ge", "Ge", "Ge", "Ge", "Ge", "Ge", "Ge", "Pd", "Pd", "Pd", "Pd", "Pd", "Pd", "Pd", "Pd", "Ge", "Ge", "Ge", "Ge", "Ge", "Ge", "Ge", "Ge", "Pd", "Pd", "Pd", "Pd", "Pd", "Pd", "Pd", "Pd", "Ge", "Ge", "Ge", "Ge", "Ge", "Ge", "Ge", "Ge"], "cartesian_positions_angstrom": [[0.362, 2.793, -16.793], [-4.572, 7.236, -16.713], [-7.557, 7.537, -16.69], [-2.672, 2.979, -16.764], [-0.527, 6.088, -16.718], [-6.733, 4.206, -16.702], [2.452, 5.834, -16.689], [-5.617, 10.161, -16.656], [-4.472, 4.766, -15.829], [-11.319, 6.195, -15.552], [-9.548, 9.219, -15.529], [-2.39, 7.581, -15.518], [-0.981, 4.032, -15.109], [-5.905, 8.247, -14.812], [-7.806, 5.569, -14.811], [1.066, 6.928, -14.76], [0.773, 2.447, -13.989], [-3.136, 3.598, -14.015], [-4.117, 6.54, -13.961], [-8.295, 7.867, -13.912], [-5.992, 3.761, -13.912], [-1.149, 6.193, -13.898], [3.006, 5.686, -13.887], [-9.956, 5.0, -13.808], [-6.558, 6.122, -12.601], [-1.499, 2.341, -12.486], [-2.638, 7.675, -12.267], [-0.031, 4.367, -12.225], [-4.29, 4.787, -12.223], [-6.185, 8.506, -12.115], [-9.918, 8.598, -11.985], [-8.075, 4.13, -12.018], [-7.998, 10.135, -11.98], [-2.024, 1.466, -10.167], [-10.01, 7.133, -10.01], [-1.965, 7.022, -10.02], [-6.029, 7.117, -10.006], [0.067, 5.606, -10.075], [-8.026, 5.678, -10.056], [-8.033, 11.456, -9.93], [-4.023, 5.691, -9.92], [-1.995, 2.817, -8.078], [-2.03, 8.499, -8.032], [-10.022, 8.522, -7.999], [-6.031, 8.557, -7.99], [0.01, 4.243, -8.039], [-8.024, 4.258, -8.044], [-8.033, 9.95, -8.01], [-4.025, 4.204, -8.009], [-8.028, 5.676, -6.021], [-6.021, 7.095, -6.021], [-4.014, 5.676, -6.021], [-2.007, 7.095, -6.021], [-12.041, 5.676, -6.021], [-10.034, 7.095, -6.021], [0.0, 5.676, -6.021], [-2.007, 1.419, -6.021], [-6.021, 8.514, -4.014], [-8.028, 4.257, -4.014], [-6.021, 2.838, -4.014], [-4.014, 4.257, -4.014], [-10.034, 8.514, -4.014], [-8.028, 9.934, -4.014], [-2.007, 2.838, -4.014], [0.0, 4.257, -4.014], [-8.028, 5.676, -2.007], [-6.021, 7.095, -2.007], [-4.014, 5.676, -2.007], [-2.007, 7.095, -2.007], [0.0, 0.0, -2.007], [-10.034, 7.095, -2.007], [0.0, 5.676, -2.007], [-2.007, 1.419, -2.007], [-6.021, 8.514, 0.0], [-8.028, 4.257, 0.0], [-6.021, 2.838, 0.0], [-4.014, 4.257, 0.0], [-10.034, 8.514, 0.0], [-8.028, 9.934, 0.0], [-2.007, 2.838, 0.0], [0.0, 4.257, 0.0], [-8.028, 5.676, 2.007], [-6.021, 7.095, 2.007], [-4.014, 5.676, 2.007], [-2.007, 7.095, 2.007], [-12.041, 5.676, 2.007], [-10.034, 7.095, 2.007], [0.0, 5.676, 2.007], [-2.007, 1.419, 2.007], [-6.021, 8.514, 4.014], [-8.028, 4.257, 4.014], [-6.021, 2.838, 4.014], [-4.014, 4.257, 4.014], [2.007, 2.838, 4.014], [-8.028, 9.934, 4.014], [-2.007, 2.838, 4.014], [0.0, 4.257, 4.014], [-8.028, 5.676, 6.021], [-6.021, 7.095, 6.021], [-4.014, 5.676, 6.021], [-2.007, 7.095, 6.021], [-12.041, 5.676, 6.021], [-10.034, 7.095, 6.021], [0.0, 5.676, 6.021], [-2.007, 1.419, 6.021], [-4.036, 4.265, 8.006], [-8.022, 9.907, 8.024], [-8.028, 4.228, 8.037], [0.003, 4.256, 8.047], [-2.023, 2.884, 7.985], [-2.005, 8.507, 8.006], [-10.044, 8.518, 8.023], [-6.018, 8.492, 8.06], [-8.034, 11.397, 9.949], [-4.024, 5.751, 9.937], [-0.002, 5.656, 10.075], [-2.024, 1.439, 9.998], [-7.989, 5.549, 10.104], [-9.977, 7.057, 10.039], [-1.993, 7.103, 10.01], [-6.073, 7.106, 10.132], [-8.228, 7.78, 11.896], [-4.037, 4.426, 11.972], [-0.065, 4.078, 12.033], [-1.91, 8.524, 12.012], [-8.351, 10.349, 12.162], [-2.214, 2.816, 12.109], [-8.113, 4.218, 12.215], [-10.695, 7.644, 12.391], [1.44, 6.1, 12.499], [-5.551, 7.858, 12.505], [-1.94, 4.899, 13.803], [-9.172, 5.945, 13.875], [-5.078, 5.598, 13.891], [-0.299, 7.778, 13.92], [-0.153, 0.714, 13.956], [2.014, 3.882, 13.982], [-7.138, 9.243, 14.021], [-3.271, 8.011, 14.01], [-7.026, 6.846, 14.755], [0.188, 5.496, 14.837], [-1.899, 2.452, 14.787], [-5.008, 9.597, 15.232], [-10.445, 7.504, 15.388], [-5.58, 3.417, 15.565], [-3.33, 6.044, 15.544], [-8.49, 10.351, 15.864], [-1.631, 4.358, 16.652], [-5.606, 5.725, 16.69], [-8.59, 6.088, 16.703], [-0.552, 1.483, 16.715], [-6.728, 8.536, 16.774], [1.276, 4.074, 16.731], [0.462, 7.456, 16.679], [-3.691, 8.25, 16.818], [-1.743, 6.781, 17.727], [-10.802, 5.377, 17.763], [-3.833, 4.016, 17.775], [-8.906, 8.257, 17.923], [-5.366, 7.478, 18.592], [1.7, 6.128, 18.36], [-7.322, 4.658, 18.366], [-0.316, 3.272, 18.544], [-3.066, 8.02, 19.58], [-0.14, 0.836, 19.565], [-5.144, 5.079, 19.568], [1.93, 3.915, 19.618], [-2.137, 4.998, 19.538], [-7.16, 9.27, 19.588], [-0.152, 7.723, 19.542], [-9.211, 6.247, 19.583], [0.069, 5.431, 20.676], [-4.905, 9.626, 20.615], [-1.935, 2.577, 20.592], [-7.006, 6.848, 20.673], [-3.481, 6.114, 21.334], [-8.473, 10.443, 21.424], [-5.416, 3.23, 21.36], [-10.467, 7.551, 21.302], [-1.627, 4.41, 22.404], [-6.616, 8.823, 22.414], [0.46, 7.321, 22.417], [-8.671, 5.785, 22.439], [-3.637, 8.504, 22.426], [-0.621, 1.485, 22.435], [-5.71, 5.553, 22.401], [1.321, 4.199, 22.472], [-1.82, 6.784, 23.429], [-10.865, 5.42, 23.603], [-3.801, 3.967, 23.562], [-8.869, 8.209, 23.455], [-5.394, 7.502, 24.116], [1.761, 6.083, 24.229], [-7.304, 4.643, 24.226], [-0.348, 3.319, 24.26]]}, "structure_relaxed_in_r2scan": {"lattice_angstrom": [[4.014, 5.676, 0.0], [-12.041, 5.676, 0.0], [-4.503, -0.821, 42.019]], "species": ["Pd", "Pd", "Pd", "Pd", "Pd", "Pd", "Pd", "Pd", "Ge", "Ge", "Ge", "Ge", "Ge", "Ge", "Ge", "Ge", "Pd", "Pd", "Pd", "Pd", "Pd", "Pd", "Pd", "Pd", "Pd", "Al", "Al", "As", "As", "Al", "Al", "As", "As", "As", "As", "As", "As", "Al", "Al", "Al", "Al", "Al", "Al", "Al", "Al", "As", "As", "As", "As", "Al", "As", "Al", "As", "Al", "As", "Al", "As", "Al", "As", "Al", "As", "Al", "As", "Al", "As", "Al", "As", "Al", "As", "Al", "As", "Al", "As", "Al", "As", "Al", "As", "Al", "As", "Al", "As", "Al", "As", "Al", "As", "Al", "As", "Al", "As", "Al", "As", "Al", "As", "Al", "As", "Al", "As", "Al", "As", "Al", "As", "Al", "As", "Al", "As", "As", "As", "As", "As", "Al", "Al", "Al", "Al", "Al", "Al", "Al", "As", "Al", "As", "As", "As", "Pd", "As", "As", "Al", "As", "Al", "As", "Al", "Pd", "Al", "Pd", "Pd", "Pd", "Pd", "Pd", "Pd", "Pd", "Pd", "Ge", "Ge", "Ge", "Ge", "Ge", "Ge", "Ge", "Ge", "Pd", "Pd", "Pd", "Pd", "Pd", "Pd", "Pd", "Pd", "Ge", "Ge", "Ge", "Ge", "Ge", "Ge", "Ge", "Ge", "Pd", "Pd", "Pd", "Pd", "Pd", "Pd", "Pd", "Pd", "Ge", "Ge", "Ge", "Ge", "Ge", "Ge", "Ge", "Ge", "Pd", "Pd", "Pd", "Pd", "Pd", "Pd", "Pd", "Pd", "Ge", "Ge", "Ge", "Ge", "Ge", "Ge", "Ge", "Ge"], "cartesian_positions_angstrom": [[0.317, 2.816, -16.771], [-4.652, 7.18, -16.699], [-7.605, 7.517, -16.718], [-2.678, 3.026, -16.771], [-0.563, 6.08, -16.703], [-6.724, 4.28, -16.705], [2.396, 5.751, -16.663], [-5.596, 10.295, -16.637], [-4.465, 4.769, -15.787], [-11.37, 6.208, -15.555], [-9.576, 9.17, -15.534], [-2.434, 7.602, -15.564], [-1.003, 4.055, -15.081], [-5.977, 8.3, -14.852], [-7.839, 5.587, -14.823], [1.045, 6.927, -14.811], [0.756, 2.445, -13.962], [-3.17, 3.568, -14.016], [-4.144, 6.652, -13.944], [-8.334, 7.862, -13.91], [-6.009, 3.713, -13.902], [-1.182, 6.239, -13.906], [2.985, 5.718, -13.836], [-10.004, 5.025, -13.8], [-6.555, 6.123, -12.668], [-1.566, 2.322, -12.489], [-2.593, 7.661, -12.248], [-0.073, 4.317, -12.218], [-4.259, 4.864, -12.26], [-6.15, 8.479, -12.136], [-9.917, 8.585, -11.991], [-8.07, 4.125, -12.014], [-7.982, 10.109, -11.966], [-2.022, 1.456, -10.148], [-9.998, 7.131, -10.008], [-1.944, 7.017, -9.987], [-6.029, 7.102, -9.992], [0.079, 5.591, -10.083], [-8.016, 5.663, -10.046], [-8.022, 11.458, -9.941], [-4.009, 5.698, -9.944], [-2.0, 2.815, -8.078], [-2.016, 8.508, -8.03], [-10.018, 8.526, -8.007], [-6.039, 8.545, -8.006], [0.008, 4.242, -8.033], [-8.028, 4.252, -8.028], [-8.028, 9.959, -8.009], [-4.015, 4.219, -8.009], [-8.028, 5.676, -6.021], [-6.021, 7.095, -6.021], [-4.014, 5.676, -6.021], [-2.007, 7.095, -6.021], [-12.041, 5.676, -6.021], [-10.034, 7.095, -6.021], [0.0, 5.676, -6.021], [-2.007, 1.419, -6.021], [-6.021, 8.514, -4.014], [-8.028, 4.257, -4.014], [-6.021, 2.838, -4.014], [-4.014, 4.257, -4.014], [-10.034, 8.514, -4.014], [-8.028, 9.934, -4.014], [-2.007, 2.838, -4.014], [0.0, 4.257, -4.014], [-8.028, 5.676, -2.007], [-6.021, 7.095, -2.007], [-4.014, 5.676, -2.007], [-2.007, 7.095, -2.007], [0.0, 0.0, -2.007], [-10.034, 7.095, -2.007], [0.0, 5.676, -2.007], [-2.007, 1.419, -2.007], [-6.021, 8.514, 0.0], [-8.028, 4.257, 0.0], [-6.021, 2.838, 0.0], [-4.014, 4.257, 0.0], [-10.034, 8.514, 0.0], [-8.028, 9.934, 0.0], [-2.007, 2.838, 0.0], [0.0, 4.257, 0.0], [-8.028, 5.676, 2.007], [-6.021, 7.095, 2.007], [-4.014, 5.676, 2.007], [-2.007, 7.095, 2.007], [-12.041, 5.676, 2.007], [-10.034, 7.095, 2.007], [0.0, 5.676, 2.007], [-2.007, 1.419, 2.007], [-6.021, 8.514, 4.014], [-8.028, 4.257, 4.014], [-6.021, 2.838, 4.014], [-4.014, 4.257, 4.014], [2.007, 2.838, 4.014], [-8.028, 9.934, 4.014], [-2.007, 2.838, 4.014], [0.0, 4.257, 4.014], [-8.028, 5.676, 6.021], [-6.021, 7.095, 6.021], [-4.014, 5.676, 6.021], [-2.007, 7.095, 6.021], [-12.041, 5.676, 6.021], [-10.034, 7.095, 6.021], [0.0, 5.676, 6.021], [-2.007, 1.419, 6.021], [-4.032, 4.28, 8.004], [-8.019, 9.921, 8.016], [-8.035, 4.224, 8.029], [-0.004, 4.247, 8.029], [-2.037, 2.876, 7.999], [-2.003, 8.516, 8.012], [-10.034, 8.524, 8.03], [-6.032, 8.486, 8.07], [-8.014, 11.416, 9.944], [-4.017, 5.765, 9.944], [-0.011, 5.638, 10.061], [-2.032, 1.412, 9.972], [-8.002, 5.533, 10.106], [-9.958, 7.07, 10.026], [-1.984, 7.117, 10.01], [-6.091, 7.088, 10.121], [-8.256, 7.839, 11.888], [-4.017, 4.417, 11.947], [-0.109, 4.046, 11.989], [-1.877, 8.51, 12.034], [-8.3, 10.403, 12.151], [-2.232, 2.754, 12.123], [-8.139, 4.163, 12.193], [-10.721, 7.654, 12.411], [1.417, 6.042, 12.505], [-5.598, 7.842, 12.507], [-1.974, 4.894, 13.781], [-9.155, 5.984, 13.864], [-5.04, 5.653, 13.847], [-0.314, 7.705, 13.931], [-0.203, 0.736, 13.946], [2.08, 3.838, 13.992], [-7.125, 9.252, 14.02], [-3.257, 8.018, 13.997], [-6.988, 6.865, 14.79], [0.2, 5.445, 14.814], [-1.95, 2.475, 14.815], [-4.98, 9.62, 15.191], [-10.466, 7.49, 15.388], [-5.553, 3.391, 15.534], [-3.315, 6.06, 15.563], [-8.454, 10.366, 15.88], [-1.571, 4.449, 16.619], [-5.617, 5.659, 16.666], [-8.589, 6.067, 16.695], [-0.581, 1.465, 16.694], [-6.689, 8.576, 16.775], [1.302, 4.065, 16.719], [0.438, 7.408, 16.713], [-3.68, 8.302, 16.803], [-1.749, 6.803, 17.794], [-10.778, 5.375, 17.84], [-3.811, 4.008, 17.764], [-8.898, 8.26, 17.903], [-5.334, 7.491, 18.565], [1.74, 6.14, 18.405], [-7.308, 4.676, 18.404], [-0.32, 3.268, 18.523], [-3.074, 8.027, 19.578], [-0.087, 0.878, 19.594], [-5.122, 5.134, 19.566], [1.912, 3.883, 19.603], [-2.168, 4.905, 19.523], [-7.193, 9.176, 19.601], [-0.132, 7.752, 19.548], [-9.175, 6.307, 19.593], [0.04, 5.415, 20.666], [-4.945, 9.654, 20.679], [-1.928, 2.569, 20.653], [-6.966, 6.824, 20.718], [-3.458, 6.083, 21.322], [-8.48, 10.4, 21.394], [-5.442, 3.233, 21.351], [-10.474, 7.569, 21.327], [-1.593, 4.448, 22.44], [-6.632, 8.794, 22.443], [0.437, 7.304, 22.415], [-8.613, 5.905, 22.473], [-3.677, 8.418, 22.424], [-0.636, 1.416, 22.469], [-5.671, 5.555, 22.44], [1.333, 4.217, 22.488], [-1.8, 6.788, 23.481], [-10.825, 5.438, 23.572], [-3.789, 3.955, 23.576], [-8.861, 8.258, 23.532], [-5.381, 7.504, 24.133], [1.745, 6.135, 24.225], [-7.278, 4.634, 24.182], [-0.296, 3.313, 24.262]]}}, {"contact_face": "(010)", "contact_strains_percent": [-1.8, -4.2], "area_angstrom2": 68.4, "formula": "Al39As39Ge30Pd35", "electron_barrier_eV": 1.05, "hole_barrier_eV": 0.95, "interface_energy_J_per_m2": 0.96, "k_mesh": [6, 2, 1], "largest_force_eV_per_angstrom": 0.111, "relaxation_settled": true, "thickest_mixed_layer_angstrom": 0.0, "contact_atoms": 65, "contact_atoms_over_3.6_angstrom_from_the_semiconductors": 48, "structure_from_the_learned_potential": {"lattice_angstrom": [[0.0, 5.676, 0.0], [-12.041, 0.0, 0.0], [-4.545, -1.798, 41.501]], "species": ["Pd", "Ge", "Pd", "Ge", "Ge", "Pd", "Ge", "Pd", "Ge", "Pd", "Pd", "Pd", "Pd", "Ge", "Ge", "Pd", "Pd", "Al", "Al", "As", "As", "Al", "As", "As", "As", "Al", "Al", "As", "Al", "Al", "Al", "Al", "As", "As", "As", "Al", "As", "Al", "As", "Al", "As", "Al", "As", "Al", "As", "Al", "As", "Al", "As", "Al", "As", "Al", "As", "Al", "As", "Al", "As", "Al", "As", "Al", "As", "Al", "As", "Al", "As", "Al", "As", "Al", "As", "Al", "As", "Al", "As", "Al", "As", "Al", "As", "As", "As", "As", "Al", "Al", "Al", "Al", "Al", "Al", "As", "As", "As", "As", "Al", "Al", "As", "As", "Al", "Pd", "Pd", "Ge", "Pd", "Ge", "Ge", "Pd", "Pd", "Ge", "Pd", "Pd", "Ge", "Ge", "Pd", "Ge", "Pd", "Ge", "Ge", "Ge", "Ge", "Pd", "Pd", "Pd", "Pd", "Pd", "Pd", "Pd", "Pd", "Ge", "Ge", "Ge", "Ge", "Ge", "Ge", "Ge", "Ge", "Pd", "Pd", "Pd", "Pd", "Pd", "Pd", "Pd", "Pd", "Ge", "Ge", "Ge", "Ge"], "cartesian_positions_angstrom": [[-8.404, 1.472, -16.349], [-10.031, 3.389, -16.199], [-2.487, 1.623, -16.154], [-6.109, 0.488, -16.138], [-0.042, 0.521, -16.118], [-7.741, 4.332, -16.136], [-4.211, 3.475, -16.064], [-1.844, 4.482, -15.906], [-0.873, 2.725, -14.456], [-10.583, 1.693, -14.429], [-5.032, 1.766, -14.417], [-11.21, 4.522, -14.376], [-5.526, 4.534, -14.218], [-8.783, 5.647, -14.134], [-3.31, 5.712, -14.015], [-7.866, 2.341, -13.806], [-1.064, 0.648, -13.299], [-10.046, 2.884, -12.251], [-5.999, 2.713, -12.221], [-8.009, 4.356, -12.117], [-3.911, 4.093, -12.059], [-1.862, 2.663, -11.947], [-0.046, 4.35, -11.912], [-10.017, 1.494, -10.13], [-6.004, 1.404, -10.106], [-4.021, 5.614, -10.059], [-8.042, 5.721, -10.035], [-2.033, 1.366, -9.911], [-12.001, 5.753, -9.946], [-6.02, 2.812, -8.054], [-10.018, 2.83, -8.049], [-2.016, 2.867, -7.985], [-8.018, 4.259, -8.056], [-4.036, 4.249, -8.026], [-12.019, 4.247, -8.01], [0.0, 0.0, -6.021], [-2.007, 1.419, -6.021], [-8.028, 0.0, -6.021], [-10.034, 1.419, -6.021], [-4.014, 0.0, -6.021], [-6.021, 1.419, -6.021], [-10.034, 2.838, -4.014], [0.0, 4.257, -4.014], [-6.021, 2.838, -4.014], [-8.028, 4.257, -4.014], [-2.007, 2.838, -4.014], [-4.014, 4.257, -4.014], [-8.028, 0.0, -2.007], [-10.034, 1.419, -2.007], [-4.014, 0.0, -2.007], [-6.021, 1.419, -2.007], [0.0, 0.0, -2.007], [-2.007, 1.419, -2.007], [-6.021, 2.838, 0.0], [-8.028, 4.257, 0.0], [-2.007, 2.838, 0.0], [-4.014, 4.257, 0.0], [-10.034, 2.838, 0.0], [-12.041, 4.257, 0.0], [-4.014, 0.0, 2.007], [-6.021, 1.419, 2.007], [0.0, 0.0, 2.007], [-2.007, 1.419, 2.007], [-8.028, 0.0, 2.007], [-10.034, 1.419, 2.007], [-2.007, 2.838, 4.014], [-4.014, 4.257, 4.014], [-10.034, 2.838, 4.014], [0.0, 4.257, 4.014], [-6.021, 2.838, 4.014], [-8.028, 4.257, 4.014], [0.0, 0.0, 6.021], [-2.007, 1.419, 6.021], [-8.028, 0.0, 6.021], [-10.034, 1.419, 6.021], [-4.014, 0.0, 6.021], [-6.021, 1.419, 6.021], [-8.036, 4.244, 8.017], [-0.002, 4.256, 8.033], [-4.017, 4.261, 8.048], [-10.041, 2.843, 8.006], [-2.006, 2.843, 8.028], [-6.028, 2.836, 8.031], [-12.021, 5.694, 10.023], [-8.081, 5.645, 10.027], [-4.015, 5.738, 10.025], [-6.075, 1.377, 10.027], [-1.98, 1.421, 10.046], [-10.037, 1.448, 10.032], [-4.024, 4.184, 11.915], [-6.151, 2.892, 11.941], [-1.992, 2.816, 12.069], [-8.104, 4.386, 12.132], [0.006, 4.35, 12.127], [-10.053, 2.837, 12.105], [-10.474, 0.628, 13.12], [-0.162, 2.557, 14.142], [-2.49, 1.489, 14.188], [-7.024, 5.418, 14.259], [-4.697, 4.409, 14.258], [-8.671, 1.621, 14.31], [-0.81, 5.365, 14.328], [-6.346, 2.553, 14.444], [-1.514, 3.621, 15.962], [-3.2, 5.502, 15.966], [-3.903, 2.646, 15.972], [-11.715, 0.937, 16.048], [-5.619, 0.788, 16.039], [-9.395, 5.627, 16.117], [-7.732, 3.82, 16.061], [-10.002, 2.737, 16.199], [-8.665, 1.579, 17.946], [-2.677, 1.595, 17.896], [-10.661, 4.456, 17.944], [-4.56, 4.416, 17.85], [-6.976, 5.444, 17.962], [-1.01, 5.437, 17.905], [-6.289, 2.616, 17.78], [-0.287, 2.611, 17.962], [-10.016, 2.674, 19.773], [-4.022, 2.694, 19.769], [-9.279, 5.506, 19.785], [-3.3, 5.525, 19.764], [-5.682, 0.878, 19.786], [-11.695, 0.829, 19.765], [-7.593, 3.664, 19.752], [-1.633, 3.704, 19.775], [-8.673, 1.586, 21.63], [-2.683, 1.597, 21.634], [-10.627, 4.457, 21.643], [-4.628, 4.448, 21.646], [-7.013, 5.439, 21.649], [-1.005, 5.45, 21.628], [-6.294, 2.612, 21.658], [-0.266, 2.616, 21.606], [-9.992, 2.69, 23.451], [-4.019, 2.679, 23.514], [-9.298, 5.528, 23.539], [-3.294, 5.516, 23.514], [-5.711, 0.88, 23.535], [-11.666, 0.882, 23.445], [-7.594, 3.695, 23.567], [-1.597, 3.644, 23.478]]}, "structure_relaxed_in_r2scan": {"lattice_angstrom": [[0.0, 5.676, 0.0], [-12.041, 0.0, 0.0], [-4.538, -1.763, 41.448]], "species": ["Pd", "Ge", "Pd", "Ge", "Ge", "Pd", "Ge", "Pd", "Ge", "Pd", "Pd", "Pd", "Pd", "Ge", "Ge", "Pd", "Pd", "Al", "Al", "As", "As", "Al", "As", "As", "As", "Al", "Al", "As", "Al", "Al", "Al", "Al", "As", "As", "As", "Al", "As", "Al", "As", "Al", "As", "Al", "As", "Al", "As", "Al", "As", "Al", "As", "Al", "As", "Al", "As", "Al", "As", "Al", "As", "Al", "As", "Al", "As", "Al", "As", "Al", "As", "Al", "As", "Al", "As", "Al", "As", "Al", "As", "Al", "As", "Al", "As", "As", "As", "As", "Al", "Al", "Al", "Al", "Al", "Al", "As", "As", "As", "As", "Al", "Al", "As", "As", "Al", "Pd", "Pd", "Ge", "Pd", "Ge", "Ge", "Pd", "Pd", "Ge", "Pd", "Pd", "Ge", "Ge", "Pd", "Ge", "Pd", "Ge", "Ge", "Ge", "Ge", "Pd", "Pd", "Pd", "Pd", "Pd", "Pd", "Pd", "Pd", "Ge", "Ge", "Ge", "Ge", "Ge", "Ge", "Ge", "Ge", "Pd", "Pd", "Pd", "Pd", "Pd", "Pd", "Pd", "Pd", "Ge", "Ge", "Ge", "Ge"], "cartesian_positions_angstrom": [[-8.387, 1.437, -16.266], [-10.051, 3.354, -16.197], [-2.508, 1.588, -16.161], [-6.11, 0.427, -16.169], [-0.072, 0.503, -16.118], [-7.733, 4.279, -16.118], [-4.21, 3.445, -16.13], [-1.87, 4.448, -15.967], [-0.896, 2.717, -14.514], [-10.592, 1.672, -14.396], [-5.084, 1.751, -14.459], [-11.215, 4.51, -14.358], [-5.461, 4.524, -14.253], [-8.848, 5.572, -14.176], [-3.29, 5.741, -13.998], [-7.878, 2.304, -13.722], [-1.05, 0.672, -13.295], [-10.073, 2.911, -12.232], [-5.936, 2.712, -12.25], [-8.005, 4.348, -12.148], [-3.871, 4.12, -12.039], [-1.846, 2.641, -11.941], [-0.069, 4.351, -11.876], [-10.017, 1.501, -10.133], [-6.0, 1.42, -10.124], [-4.01, 5.635, -10.054], [-8.038, 5.719, -10.059], [-2.026, 1.38, -9.88], [-12.001, 5.753, -9.934], [-6.018, 2.817, -8.064], [-10.01, 2.838, -8.055], [-2.018, 2.882, -7.98], [-8.012, 4.27, -8.06], [-4.039, 4.259, -8.022], [-12.016, 4.251, -7.996], [0.0, 0.0, -6.021], [-2.007, 1.419, -6.021], [-8.028, 0.0, -6.021], [-10.034, 1.419, -6.021], [-4.014, 0.0, -6.021], [-6.021, 1.419, -6.021], [-10.034, 2.838, -4.014], [0.0, 4.257, -4.014], [-6.021, 2.838, -4.014], [-8.028, 4.257, -4.014], [-2.007, 2.838, -4.014], [-4.014, 4.257, -4.014], [-8.028, 0.0, -2.007], [-10.034, 1.419, -2.007], [-4.014, 0.0, -2.007], [-6.021, 1.419, -2.007], [0.0, 0.0, -2.007], [-2.007, 1.419, -2.007], [-6.021, 2.838, 0.0], [-8.028, 4.257, 0.0], [-2.007, 2.838, 0.0], [-4.014, 4.257, 0.0], [-10.034, 2.838, 0.0], [-12.041, 4.257, 0.0], [-4.014, 0.0, 2.007], [-6.021, 1.419, 2.007], [0.0, 0.0, 2.007], [-2.007, 1.419, 2.007], [-8.028, 0.0, 2.007], [-10.034, 1.419, 2.007], [-2.007, 2.838, 4.014], [-4.014, 4.257, 4.014], [-10.034, 2.838, 4.014], [0.0, 4.257, 4.014], [-6.021, 2.838, 4.014], [-8.028, 4.257, 4.014], [0.0, 0.0, 6.021], [-2.007, 1.419, 6.021], [-8.028, 0.0, 6.021], [-10.034, 1.419, 6.021], [-4.014, 0.0, 6.021], [-6.021, 1.419, 6.021], [-8.034, 4.256, 8.023], [0.001, 4.267, 8.038], [-4.011, 4.266, 8.045], [-10.037, 2.845, 8.014], [-1.999, 2.846, 8.036], [-6.029, 2.841, 8.04], [-12.014, 5.69, 10.045], [-8.075, 5.656, 10.042], [-4.002, 5.746, 10.023], [-6.059, 1.382, 10.036], [-1.966, 1.44, 10.066], [-10.033, 1.457, 10.032], [-4.018, 4.18, 11.903], [-6.142, 2.874, 11.968], [-1.971, 2.852, 12.084], [-8.084, 4.357, 12.112], [0.096, 4.369, 12.168], [-10.013, 2.779, 12.142], [-10.506, 0.651, 13.32], [-0.255, 2.562, 14.146], [-2.556, 1.466, 14.184], [-7.01, 5.419, 14.276], [-4.678, 4.434, 14.25], [-8.613, 1.649, 14.353], [-0.866, 5.328, 14.344], [-6.308, 2.564, 14.456], [-1.529, 3.592, 16.032], [-3.206, 5.484, 15.979], [-3.906, 2.65, 15.983], [-11.713, 0.93, 16.035], [-5.609, 0.783, 16.061], [-9.394, 5.616, 16.169], [-7.747, 3.807, 16.072], [-10.028, 2.737, 16.167], [-8.667, 1.622, 17.969], [-2.665, 1.599, 17.905], [-10.668, 4.435, 17.964], [-4.584, 4.437, 17.872], [-6.991, 5.455, 17.94], [-1.003, 5.445, 17.865], [-6.284, 2.619, 17.779], [-0.257, 2.6, 17.992], [-10.004, 2.677, 19.847], [-4.016, 2.694, 19.744], [-9.271, 5.511, 19.756], [-3.299, 5.54, 19.762], [-5.669, 0.875, 19.749], [-11.687, 0.818, 19.755], [-7.593, 3.667, 19.722], [-1.643, 3.723, 19.743], [-8.63, 1.56, 21.624], [-2.684, 1.602, 21.607], [-10.656, 4.485, 21.611], [-4.604, 4.435, 21.633], [-6.976, 5.43, 21.612], [-1.016, 5.449, 21.607], [-6.284, 2.607, 21.612], [-0.295, 2.618, 21.556], [-10.016, 2.691, 23.348], [-4.019, 2.677, 23.465], [-9.299, 5.526, 23.5], [-3.274, 5.523, 23.492], [-5.686, 0.872, 23.485], [-11.684, 0.874, 23.401], [-7.61, 3.702, 23.489], [-1.611, 3.646, 23.448]]}}, {"contact_face": "(101)", "contact_strains_percent": [6.4, -5.9], "area_angstrom2": 91.1, "formula": "Al51As49Ge42Pd52", "electron_barrier_eV": 0.96, "hole_barrier_eV": 1.03, "interface_energy_J_per_m2": 0.95, "depth_of_the_deepest_atom_whose_bonding_differs_from_the_bulks_angstrom": 4.0, "k_mesh": [4, 2, 1], "largest_force_eV_per_angstrom": 0.072, "relaxation_settled": true, "thickest_mixed_layer_angstrom": 1.5, "contact_atoms": 94, "contact_atoms_over_3.6_angstrom_from_the_semiconductors": 61, "structure_from_the_learned_potential": {"lattice_angstrom": [[8.028, 0.0, 0.0], [0.0, 11.353, 0.0], [3.252, 4.153, 41.533]], "species": ["Ge", "Ge", "Ge", "Ge", "Ge", "Pd", "Pd", "Pd", "Pd", "Pd", "Pd", "Ge", "Pd", "Pd", "Ge", "Pd", "Pd", "Pd", "Ge", "Pd", "Ge", "Al", "Al", "As", "Al", "Pd", "Pd", "Al", "Al", "As", "As", "Al", "As", "As", "Al", "Al", "Al", "Al", "As", "As", "Al", "As", "As", "Al", "As", "Al", "As", "Al", "As", "Al", "As", "Al", "As", "Al", "As", "Al", "As", "Al", "As", "Al", "As", "Al", "As", "Al", "As", "Al", "As", "Al", "As", "Al", "As", "Al", "As", "Al", "As", "Al", "As", "Al", "As", "Al", "As", "Al", "As", "Al", "As", "Al", "As", "Al", "As", "Al", "As", "Al", "As", "Al", "As", "Al", "As", "Al", "As", "As", "As", "As", "As", "Al", "Al", "Al", "Al", "Al", "As", "Al", "Al", "Al", "As", "As", "As", "As", "Pd", "As", "Al", "As", "As", "Al", "Al", "Al", "Pd", "Pd", "Ge", "Pd", "Pd", "Ge", "Ge", "Pd", "Pd", "Pd", "Ge", "Pd", "Pd", "Ge", "Pd", "Pd", "Pd", "Ge", "Pd", "Ge", "Ge", "Ge", "Ge", "Ge", "Ge", "Ge", "Ge", "Ge", "Pd", "Pd", "Pd", "Pd", "Pd", "Pd", "Pd", "Pd", "Pd", "Pd", "Pd", "Pd", "Ge", "Ge", "Ge", "Ge", "Ge", "Ge", "Ge", "Ge", "Ge", "Ge", "Ge", "Ge", "Pd", "Pd", "Pd", "Pd", "Pd", "Pd", "Pd", "Pd", "Pd", "Pd", "Pd", "Pd", "Ge", "Ge", "Ge", "Ge", "Ge", "Ge"], "cartesian_positions_angstrom": [[3.939, 8.644, -15.676], [4.042, 1.078, -15.581], [3.856, 4.779, -15.451], [0.742, 4.903, -14.896], [0.776, 8.706, -14.864], [2.363, 10.643, -14.792], [2.299, 2.902, -14.752], [6.272, 4.975, -14.796], [6.327, 8.745, -14.749], [2.405, 6.757, -14.707], [6.462, 0.828, -14.587], [0.882, 0.82, -13.602], [7.782, 2.991, -13.419], [7.954, 6.892, -13.289], [5.085, 6.536, -13.219], [3.876, 8.687, -13.218], [3.924, 1.301, -13.129], [4.104, 4.366, -12.727], [5.297, 10.635, -12.686], [7.812, 10.039, -12.672], [5.746, 2.64, -12.186], [2.102, 3.092, -12.099], [1.663, 8.326, -12.013], [0.331, 4.843, -11.922], [6.409, 8.267, -11.836], [2.305, 10.799, -11.854], [4.405, 9.22, -10.578], [3.951, 5.428, -10.379], [0.081, 11.16, -10.372], [1.947, 1.539, -10.145], [6.177, 1.444, -10.031], [4.056, 11.596, -10.098], [2.047, 7.042, -9.942], [5.867, 6.999, -9.815], [7.988, 5.762, -9.742], [6.01, 2.833, -8.022], [2.047, 2.824, -8.011], [2.001, 8.541, -8.006], [0.0, 9.973, -8.124], [4.016, 4.257, -8.126], [5.993, 8.595, -7.965], [3.975, 10.011, -8.07], [0.007, 4.183, -7.932], [0.0, 0.0, -6.021], [6.021, 7.095, -6.021], [0.0, 5.676, -6.021], [6.021, 1.419, -6.021], [4.014, 0.0, -6.021], [2.007, 7.095, -6.021], [4.014, 5.676, -6.021], [2.007, 1.419, -6.021], [2.007, 2.838, -4.014], [0.0, 9.934, -4.014], [2.007, 8.514, -4.014], [0.0, 4.257, -4.014], [6.021, 2.838, -4.014], [4.014, 9.934, -4.014], [6.021, 8.514, -4.014], [4.014, 4.257, -4.014], [4.014, 5.676, -2.007], [2.007, 1.419, -2.007], [4.014, 0.0, -2.007], [2.007, 7.095, -2.007], [8.028, 5.676, -2.007], [6.021, 1.419, -2.007], [8.028, 0.0, -2.007], [6.021, 7.095, -2.007], [6.021, 8.514, 0.0], [4.014, 4.257, 0.0], [6.021, 2.838, 0.0], [4.014, 9.934, 0.0], [2.007, 8.514, 0.0], [0.0, 4.257, 0.0], [2.007, 2.838, 0.0], [0.0, 9.934, 0.0], [0.0, 0.0, 2.007], [6.021, 7.095, 2.007], [0.0, 5.676, 2.007], [6.021, 1.419, 2.007], [4.014, 0.0, 2.007], [2.007, 7.095, 2.007], [4.014, 5.676, 2.007], [2.007, 1.419, 2.007], [2.007, 2.838, 4.014], [0.0, 9.934, 4.014], [2.007, 8.514, 4.014], [0.0, 4.257, 4.014], [6.021, 2.838, 4.014], [4.014, 9.934, 4.014], [6.021, 8.514, 4.014], [4.014, 4.257, 4.014], [4.014, 5.676, 6.021], [2.007, 1.419, 6.021], [4.014, 0.0, 6.021], [2.007, 7.095, 6.021], [0.0, 5.676, 6.021], [6.021, 1.419, 6.021], [0.0, 0.0, 6.021], [6.021, 7.095, 6.021], [0.019, 9.856, 7.959], [4.0, 9.882, 7.996], [3.996, 4.294, 8.054], [8.014, 4.278, 8.059], [5.99, 2.888, 7.993], [2.025, 8.456, 8.039], [6.014, 8.477, 8.055], [1.999, 2.853, 8.063], [0.08, 11.389, 9.813], [5.982, 1.301, 9.873], [3.921, 11.276, 9.982], [0.033, 5.724, 10.053], [4.052, 5.672, 10.094], [2.049, 7.112, 10.114], [2.032, 1.518, 10.157], [6.037, 7.142, 10.16], [8.016, 10.138, 11.922], [7.973, 1.66, 11.902], [0.053, 4.175, 12.006], [5.874, 8.831, 11.962], [4.284, 4.222, 12.081], [3.769, 10.101, 12.143], [5.383, 2.069, 12.1], [1.821, 8.459, 12.212], [2.476, 2.226, 12.793], [2.18, 4.957, 13.098], [4.202, 0.659, 13.752], [7.188, 5.189, 14.054], [0.627, 11.23, 14.173], [0.753, 7.121, 14.235], [6.677, 1.447, 14.274], [3.24, 7.105, 14.263], [4.825, 8.981, 14.295], [4.752, 5.207, 14.315], [0.627, 2.984, 14.32], [7.306, 9.057, 14.316], [6.375, 10.852, 15.881], [2.44, 1.449, 15.838], [3.973, 3.388, 15.874], [6.345, 7.06, 15.891], [6.429, 3.482, 15.9], [2.386, 8.826, 15.962], [3.912, 10.766, 15.975], [2.364, 5.323, 15.996], [0.854, 10.896, 16.645], [0.84, 3.335, 16.735], [0.7, 7.095, 16.803], [6.566, 5.289, 17.616], [6.56, 8.946, 17.562], [6.617, 1.46, 17.506], [3.433, 5.245, 18.242], [3.415, 8.982, 18.253], [3.42, 1.439, 18.234], [5.075, 3.314, 18.432], [5.046, 7.127, 18.519], [5.063, 10.906, 18.43], [0.965, 5.202, 18.501], [0.948, 9.044, 18.451], [0.98, 1.42, 18.438], [2.704, 3.348, 19.992], [2.671, 7.126, 20.039], [2.699, 10.877, 19.992], [6.643, 5.224, 20.115], [6.637, 9.026, 20.101], [6.634, 1.429, 20.057], [0.266, 3.311, 20.186], [0.253, 7.132, 20.217], [0.265, 10.904, 20.18], [5.083, 3.33, 20.941], [5.072, 7.118, 20.987], [5.077, 10.9, 20.964], [2.895, 5.227, 21.722], [2.897, 9.009, 21.731], [2.907, 1.432, 21.696], [7.739, 5.236, 22.52], [7.728, 8.982, 22.53], [7.708, 1.434, 22.48], [1.356, 3.313, 22.59], [1.353, 7.113, 22.679], [1.338, 10.907, 22.593], [5.294, 5.216, 22.663], [5.287, 8.977, 22.692], [5.282, 1.477, 22.665], [7.014, 3.348, 24.182], [7.028, 7.113, 24.268], [6.994, 10.851, 24.208], [2.907, 5.227, 24.214], [2.902, 9.018, 24.233], [2.93, 1.431, 24.222], [4.56, 3.384, 24.442], [4.556, 7.082, 24.43], [4.573, 10.889, 24.396], [1.389, 3.359, 25.107], [1.445, 6.998, 25.337], [1.345, 10.974, 25.116]]}, "structure_relaxed_in_r2scan": {"lattice_angstrom": [[8.028, 0.0, 0.0], [0.0, 11.353, 0.0], [3.295, 4.155, 41.522]], "species": ["Ge", "Ge", "Ge", "Ge", "Ge", "Pd", "Pd", "Pd", "Pd", "Pd", "Pd", "Ge", "Pd", "Pd", "Ge", "Pd", "Pd", "Pd", "Ge", "Pd", "Ge", "Al", "Al", "As", "Al", "Pd", "Pd", "Al", "Al", "As", "As", "Al", "As", "As", "Al", "Al", "Al", "Al", "As", "As", "Al", "As", "As", "Al", "As", "Al", "As", "Al", "As", "Al", "As", "Al", "As", "Al", "As", "Al", "As", "Al", "As", "Al", "As", "Al", "As", "Al", "As", "Al", "As", "Al", "As", "Al", "As", "Al", "As", "Al", "As", "Al", "As", "Al", "As", "Al", "As", "Al", "As", "Al", "As", "Al", "As", "Al", "As", "Al", "As", "Al", "As", "Al", "As", "Al", "As", "Al", "As", "As", "As", "As", "As", "Al", "Al", "Al", "Al", "Al", "As", "Al", "Al", "Al", "As", "As", "As", "As", "Pd", "As", "Al", "As", "As", "Al", "Al", "Al", "Pd", "Pd", "Ge", "Pd", "Pd", "Ge", "Ge", "Pd", "Pd", "Pd", "Ge", "Pd", "Pd", "Ge", "Pd", "Pd", "Pd", "Ge", "Pd", "Ge", "Ge", "Ge", "Ge", "Ge", "Ge", "Ge", "Ge", "Ge", "Pd", "Pd", "Pd", "Pd", "Pd", "Pd", "Pd", "Pd", "Pd", "Pd", "Pd", "Pd", "Ge", "Ge", "Ge", "Ge", "Ge", "Ge", "Ge", "Ge", "Ge", "Ge", "Ge", "Ge", "Pd", "Pd", "Pd", "Pd", "Pd", "Pd", "Pd", "Pd", "Pd", "Pd", "Pd", "Pd", "Ge", "Ge", "Ge", "Ge", "Ge", "Ge"], "cartesian_positions_angstrom": [[3.919, 8.615, -15.684], [4.015, 1.075, -15.61], [3.826, 4.79, -15.411], [0.743, 4.899, -14.902], [0.761, 8.733, -14.898], [2.377, 10.633, -14.721], [2.287, 2.866, -14.697], [6.26, 4.963, -14.797], [6.309, 8.789, -14.75], [2.366, 6.776, -14.682], [6.448, 0.878, -14.607], [0.817, 0.817, -13.698], [7.784, 2.989, -13.399], [7.91, 6.936, -13.278], [5.134, 6.496, -13.179], [3.915, 8.646, -13.224], [3.972, 1.317, -13.118], [4.132, 4.334, -12.723], [5.315, 10.615, -12.744], [7.82, 10.03, -12.677], [5.781, 2.656, -12.135], [2.096, 3.125, -12.114], [1.69, 8.317, -12.067], [0.32, 4.889, -11.948], [6.365, 8.294, -11.81], [2.305, 10.81, -11.856], [4.307, 9.19, -10.581], [3.973, 5.442, -10.398], [0.071, 11.156, -10.404], [1.947, 1.545, -10.188], [6.155, 1.42, -10.013], [4.039, 11.551, -10.078], [2.062, 7.06, -9.965], [5.881, 7.015, -9.782], [7.988, 5.78, -9.756], [6.006, 2.845, -8.018], [2.054, 2.82, -8.024], [2.002, 8.534, -8.019], [0.008, 9.989, -8.133], [4.014, 4.269, -8.127], [6.01, 8.597, -7.952], [3.984, 9.992, -8.049], [0.018, 4.188, -7.941], [0.0, 0.0, -6.021], [6.021, 7.095, -6.021], [0.0, 5.676, -6.021], [6.021, 1.419, -6.021], [4.014, 0.0, -6.021], [2.007, 7.095, -6.021], [4.014, 5.676, -6.021], [2.007, 1.419, -6.021], [2.007, 2.838, -4.014], [0.0, 9.934, -4.014], [2.007, 8.514, -4.014], [0.0, 4.257, -4.014], [6.021, 2.838, -4.014], [4.014, 9.934, -4.014], [6.021, 8.514, -4.014], [4.014, 4.257, -4.014], [4.014, 5.676, -2.007], [2.007, 1.419, -2.007], [4.014, 0.0, -2.007], [2.007, 7.095, -2.007], [8.028, 5.676, -2.007], [6.021, 1.419, -2.007], [8.028, 0.0, -2.007], [6.021, 7.095, -2.007], [6.021, 8.514, 0.0], [4.014, 4.257, 0.0], [6.021, 2.838, 0.0], [4.014, 9.934, 0.0], [2.007, 8.514, 0.0], [0.0, 4.257, 0.0], [2.007, 2.838, 0.0], [0.0, 9.934, 0.0], [0.0, 0.0, 2.007], [6.021, 7.095, 2.007], [0.0, 5.676, 2.007], [6.021, 1.419, 2.007], [4.014, 0.0, 2.007], [2.007, 7.095, 2.007], [4.014, 5.676, 2.007], [2.007, 1.419, 2.007], [2.007, 2.838, 4.014], [0.0, 9.934, 4.014], [2.007, 8.514, 4.014], [0.0, 4.257, 4.014], [6.021, 2.838, 4.014], [4.014, 9.934, 4.014], [6.021, 8.514, 4.014], [4.014, 4.257, 4.014], [4.014, 5.676, 6.021], [2.007, 1.419, 6.021], [4.014, 0.0, 6.021], [2.007, 7.095, 6.021], [0.0, 5.676, 6.021], [6.021, 1.419, 6.021], [0.0, 0.0, 6.021], [6.021, 7.095, 6.021], [0.013, 9.875, 7.967], [4.0, 9.899, 7.994], [3.994, 4.292, 8.035], [8.006, 4.273, 8.044], [5.985, 2.88, 8.008], [2.022, 8.471, 8.039], [6.01, 8.488, 8.062], [1.995, 2.854, 8.075], [0.08, 11.395, 9.852], [5.985, 1.318, 9.897], [3.915, 11.288, 10.0], [0.016, 5.736, 10.024], [4.039, 5.664, 10.079], [2.038, 7.102, 10.083], [2.028, 1.53, 10.157], [6.022, 7.141, 10.148], [8.05, 10.083, 11.906], [7.939, 1.756, 11.877], [0.116, 4.263, 12.021], [5.907, 8.801, 11.991], [4.244, 4.207, 12.051], [3.776, 10.04, 12.1], [5.381, 2.096, 12.144], [1.831, 8.398, 12.205], [2.439, 2.134, 12.916], [2.187, 4.882, 13.18], [4.23, 0.578, 13.713], [7.154, 5.18, 14.043], [0.584, 11.278, 14.113], [0.795, 7.072, 14.246], [6.597, 1.436, 14.36], [3.259, 7.099, 14.269], [4.845, 8.961, 14.316], [4.725, 5.187, 14.294], [0.534, 2.964, 14.316], [7.348, 9.034, 14.347], [6.403, 10.809, 15.909], [2.438, 1.463, 15.786], [3.949, 3.41, 15.885], [6.341, 7.015, 15.84], [6.399, 3.513, 15.944], [2.405, 8.824, 15.964], [3.925, 10.776, 15.986], [2.382, 5.365, 16.018], [0.874, 10.916, 16.602], [0.847, 3.341, 16.72], [0.691, 7.107, 16.829], [6.59, 5.314, 17.635], [6.56, 8.9, 17.548], [6.631, 1.46, 17.506], [3.448, 5.221, 18.266], [3.426, 8.994, 18.255], [3.438, 1.439, 18.175], [5.077, 3.295, 18.457], [5.033, 7.12, 18.508], [5.067, 10.919, 18.432], [0.991, 5.195, 18.508], [0.968, 9.087, 18.434], [1.001, 1.413, 18.41], [2.692, 3.311, 19.99], [2.668, 7.129, 20.03], [2.684, 10.903, 19.982], [6.641, 5.22, 20.122], [6.63, 9.019, 20.087], [6.646, 1.418, 20.062], [0.262, 3.308, 20.182], [0.251, 7.132, 20.208], [0.259, 10.896, 20.195], [5.078, 3.318, 20.972], [5.062, 7.112, 20.994], [5.063, 10.906, 20.961], [2.904, 5.221, 21.715], [2.915, 9.012, 21.709], [2.922, 1.425, 21.701], [7.745, 5.246, 22.527], [7.735, 9.0, 22.502], [7.732, 1.42, 22.468], [1.362, 3.324, 22.585], [1.355, 7.131, 22.671], [1.357, 10.896, 22.607], [5.312, 5.223, 22.682], [5.3, 8.993, 22.68], [5.308, 1.441, 22.678], [7.009, 3.32, 24.172], [7.006, 7.156, 24.279], [7.004, 10.815, 24.227], [2.926, 5.232, 24.217], [2.926, 9.016, 24.22], [2.931, 1.443, 24.216], [4.576, 3.386, 24.481], [4.555, 7.08, 24.464], [4.576, 10.901, 24.419], [1.386, 3.391, 25.094], [1.437, 7.036, 25.271], [1.356, 10.991, 25.132]]}}], "notes_on_the_results": {"notes": ["in 1 of its 4 cells the two crystals have mixed, so the interface isn't abrupt: the barrier there is that of the mixed layer found, and not of the contact's own crystal and face, and the interface energy includes the heat of that reaction, as far as this thin cell and short search let it go", "the search could add or remove atoms at the chemical potentials given, as if from a reservoir, and the interface energy includes what that gained; had the two crystals been their only source, with pure elements left over, the same cells would give 1.29 J/m², or less if those elements reacted in turn"]}, "run_times": ["structure search with the learned potential PET-MAD, 5 runs (143 to 233 atoms): 662 to 1,079 s each on 16 vCPUs (AMD EPYC, Intel Xeon).", "r²SCAN relaxation in our DFT code (233 atoms): 521 s on 60 vCPUs (Intel Xeon).", "r²SCAN single point in our DFT code (233 atoms): 529 s on 60 vCPUs (AMD EPYC).", "r²SCAN relaxation in our DFT code, 3 runs (143 to 195 atoms): 135 to 700 s each on 16 vCPUs (AMD EPYC, Intel Xeon).", "r²SCAN single point in our DFT code, 2 runs (194 to 195 atoms): 129 to 484 s each on 60 vCPUs (Intel Xeon).", "r²SCAN single point in our DFT code (143 atoms): 186 s on 16 vCPUs (AMD EPYC)."]}